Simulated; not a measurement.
{"material": "amorphous SiO₂/largely crystalline HfO₂ with an oxide layer of 75% Li and 25% Pb", "family": "dipole layers between amorphous silica and largely crystalline hafnia", "design": {"dopant": "Li", "codopant": "Pb", "share": 25}, "added_cations_1e14_per_cm2": {"Li": 5.44, "Pb": 1.81}, "method": "Learned potentials made this structure. NEP89 quenched the two films, and PET-MAD relaxed them, and then, with every mass set to 25 u, melted the middle of the stack at 5000 K, held it at 3200 K for 4.5 ps, cooled it to 1400 K in 9 ps and then to 100 K, and relaxed it. r²SCAN at 500 eV (PAW, Γ point, dipole correction) then relaxed it for up to 12 steps, towards 0.12 eV/Å. Atoms tagged 0 stayed where the potentials put them, and those tagged 2 moved as one body. The undoped stacks' and crystalline oxides' values were calculated beforehand in the DFT code, with the same PAW files. A threshold shift is the vacuum step of a blank, which is the same stack with a layer of HfO₂, less this stack's.", "check_against_measurements": "This method missed its check: for six elements, differences between mean shifts were 0.32 V off, where 0.25 was allowed and predicting no change gives 0.44. That supports a large change's direction, and not its size. The other quantities are unchecked. No measured shift was compared for Li. No measured shift was compared for Pb.", "limits": "There is no silicon channel, gate metal or fixed charge, and the layer was put at the interface by hand. The potentials have no explicit long-range electrostatics. PET-MAD's energies favour large dipoles more than r²SCAN's do, so it probably exaggerates differences between layers. The slab's free faces can set its gap. The melt's height is fixed by an assumed volume for each oxide, which the added thickness mostly repeats.", "note": "This is one small glass. Its step scatters from glass to glass by 0.6 to 1.2 V, depending on the layer, so only the mean of many is a prediction. A state's shares are as the DFT code divides it among the atoms, and another division would give other shares.", "zero_of_the_shifts": "The blank only adds HfO₂ to HfO₂, which should shift nothing, yet its vacuum step lies 0.26 ± 0.05 V from that of the stack with no layer, for an unknown cause. So the zero of these shifts is unsure by about that much, and those from the blank were mostly more negative than the measured ones.", "threshold_shift_of_all_cells_V": {"mean": -0.996, "standard_error": 0.079, "cells": 126, "mean_from_the_stack_with_no_layer": -0.726}, "r2SCAN": {"vacuum_step_hafnia_less_silica_eV": -0.481, "slab_gap_eV": 3.961, "highest_filled_state_shares": {"O": 0.95, "Si": 0.0, "Hf": 0.05, "Li": 0.0, "Pb": 0.0}, "lowest_empty_state_shares": {"O": 0.39, "Si": 0.01, "Hf": 0.06, "Li": 0.05, "Pb": 0.49}, "threshold_shift_V": -0.98, "largest_force_left_eV_per_angstrom": 0.065, "dopants": {"Li": {"effective_coordination_number": 2.74, "oxygen_bond_angstrom": 1.916, "share_of_its_oxygens_on_Si": 0.43, "share_of_its_oxygens_on_Hf": 0.64}, "Pb": {"effective_coordination_number": 3.34, "oxygen_bond_angstrom": 2.376, "share_of_its_oxygens_on_Si": 0.0, "share_of_its_oxygens_on_Hf": 1.0}}, "Si_O_Si_bridges": 44, "oxygens_on_one_Si": 8, "O_O_bonds": 0}, "structure_from_the_learned_potentials": {"cell_angstrom": [10.5, 10.5, 28.0], "elements": "O Si O O O O O O O O O O O Si Si Si O O Si Si O O O O Si Si O Si Si O Si O Si O O O O Si O Si Si O O O Si O O O O O Si O O O O O O O Si O Si O Si O O Si Si Si Si O O O Hf O O Hf Hf O O O O O O O O O O O O Hf O O O Hf O Hf O O O O O O Hf O Hf O O Hf Hf Hf O O Hf O O O Hf Hf O O O O Hf O Hf Hf O Hf O Hf O Hf O O Hf Hf O O O Hf O O O Hf Li Li O Li Pb O Pb Li O O Li O Li", "tags": "0110011100010000110011011111000110010011100000101001011000011110001100111112112222211121222111121121222111221121222211221121212211222112221112121111111111111", "positions_angstrom": [[9.02, 7.674, 6.011], [9.798, 8.073, 11.427], [3.145, 7.732, 10.604], [6.569, 7.898, 8.621], [5.704, 0.952, 7.663], [3.86, 2.463, 15.787], [5.725, 5.917, 10.335], [2.584, 1.695, 9.661], [7.184, 9.766, 6.073], [5.627, 4.313, 5.445], [6.888, 3.154, 7.33], [9.556, 3.462, 12.654], [9.786, 10.264, 5.971], [10.114, 6.482, 6.349], [3.222, 9.884, 6.291], [6.782, 3.162, 5.702], [9.521, 7.092, 12.714], [3.898, 3.836, 13.77], [4.653, 4.762, 6.711], [9.652, 3.538, 5.986], [5.528, 0.811, 11.531], [0.501, 7.417, 10.47], [3.261, 10.345, 7.843], [5.983, 2.441, 9.696], [5.894, 6.688, 11.744], [1.837, 7.885, 9.679], [1.665, 9.548, 9.696], [8.283, 6.628, 13.688], [9.175, 4.836, 8.608], [6.327, 1.685, 5.211], [5.993, 0.391, 6.139], [5.717, 8.287, 11.369], [4.186, 0.594, 12.436], [0.166, 2.249, 5.844], [3.303, 5.57, 6.286], [1.157, 2.572, 14.993], [5.41, 5.811, 7.677], [2.508, 6.942, 6.703], [2.797, 1.347, 12.101], [6.74, 1.247, 10.532], [7.681, 8.898, 9.311], [2.224, 7.022, 8.296], [3.272, 8.268, 6.211], [9.987, 6.098, 7.941], [8.67, 9.215, 6.502], [1.891, 0.118, 5.67], [8.444, 8.059, 10.468], [4.352, 3.371, 7.547], [3.746, 9.521, 12.551], [10.084, 5.055, 5.539], [0.534, 0.724, 6.373], [9.572, 4.123, 10.035], [1.067, 7.062, 5.992], [4.707, 1.122, 13.856], [8.168, 1.929, 11.006], [8.748, 9.251, 8.123], [8.274, 3.358, 5.13], [9.363, 3.619, 7.569], [5.638, 2.512, 8.136], [2.233, 3.871, 11.3], [4.122, 8.169, 11.787], [6.323, 2.966, 14.685], [9.5, 2.939, 11.154], [4.597, 10.316, 5.571], [0.81, 0.624, 8.003], [6.348, 6.304, 8.877], [2.002, 2.363, 11.07], [4.753, 2.631, 14.445], [2.168, 0.381, 8.893], [7.698, 5.417, 8.872], [4.405, 6.685, 12.524], [0.344, 1.918, 10.999], [2.429, 4.179, 15.265], [7.673, 5.664, 17.636], [7.309, 8.798, 19.217], [2.089, 0.79, 22.438], [1.921, 9.803, 18.557], [3.022, 6.108, 15.814], [3.838, 7.189, 22.869], [3.838, 9.996, 22.81], [7.337, 9.998, 22.818], [7.34, 1.94, 22.868], [3.839, 4.747, 22.815], [0.199, 0.304, 17.71], [0.669, 5.034, 14.88], [8.915, 8.309, 17.131], [9.078, 4.793, 20.862], [0.139, 5.768, 17.979], [9.087, 7.515, 21.054], [9.088, 0.793, 22.44], [5.587, 10.041, 20.856], [7.766, 0.42, 17.591], [8.511, 5.225, 14.529], [5.679, 9.839, 18.64], [3.929, 3.896, 19.225], [2.089, 6.041, 22.442], [5.482, 6.761, 18.133], [5.666, 3.766, 17.232], [9.077, 10.042, 20.856], [0.348, 8.734, 19.264], [7.336, 4.749, 22.823], [5.587, 4.793, 20.861], [5.59, 0.792, 22.441], [5.566, 8.887, 16.802], [5.809, 4.962, 18.805], [3.874, 9.049, 19.098], [3.838, 1.937, 22.868], [0.339, 3.378, 21.342], [9.907, 3.416, 14.614], [1.858, 4.974, 18.78], [2.086, 4.789, 20.859], [0.294, 3.466, 19.215], [3.84, 8.627, 21.339], [2.089, 2.262, 21.05], [5.589, 7.514, 21.056], [2.086, 10.038, 20.855], [3.803, 7.424, 17.058], [9.167, 4.434, 18.423], [0.336, 9.997, 22.807], [0.339, 7.189, 22.868], [5.367, 1.235, 18.338], [9.41, 1.324, 14.645], [0.339, 8.626, 21.338], [2.878, 6.565, 18.545], [7.338, 3.383, 21.345], [9.142, 9.706, 18.496], [7.34, 7.191, 22.87], [3.839, 3.378, 21.342], [7.936, 7.782, 14.762], [7.018, 4.49, 15.824], [0.34, 1.938, 22.867], [9.087, 6.043, 22.445], [5.591, 2.265, 21.056], [7.402, 3.625, 19.242], [7.076, 7.495, 16.712], [5.59, 6.042, 22.446], [9.089, 2.266, 21.054], [0.337, 4.747, 22.813], [2.319, 8.789, 16.876], [3.927, 2.453, 17.764], [6.06, 6.146, 15.588], [2.088, 7.512, 21.052], [2.24, 3.764, 17.259], [7.338, 8.632, 21.342], [0.416, 0.968, 15.834], [10.117, 0.491, 13.017], [10.088, 9.58, 11.844], [7.02, 2.071, 18.115], [7.566, 0.359, 15.29], [7.174, 10.358, 9.814], [0.435, 7.118, 16.07], [10.354, 0.088, 10.316], [8.868, 3.538, 16.592], [2.581, 1.172, 18.348], [0.912, 2.012, 18.178], [7.095, 6.218, 12.638], [3.434, 4.849, 12.207]]}, "structure_after_r2SCAN": {"cell_angstrom": [10.5, 10.5, 28.0], "elements": "O Si O O O O O O O O O O O Si Si Si O O Si Si O O O O Si Si O Si Si O Si O Si O O O O Si O Si Si O O O Si O O O O O Si O O O O O O O Si O Si O Si O O Si Si Si Si O O O Hf O O Hf Hf O O O O O O O O O O O O Hf O O O Hf O Hf O O O O O O Hf O Hf O O Hf Hf Hf O O Hf O O O Hf Hf O O O O Hf O Hf Hf O Hf O Hf O Hf O O Hf Hf O O O Hf O O O Hf Li Li O Li Pb O Pb Li O O Li O Li", "tags": "0110011100010000110011011111000110010011100000101001011000011110001100111112112222211121222111121121222111221121222211221121212211222112221112121111111111111", "positions_angstrom": [[9.02, 7.674, 6.011], [9.821, 8.076, 11.408], [3.2, 7.806, 10.579], [6.569, 7.898, 8.621], [5.704, 0.952, 7.663], [3.999, 2.582, 15.829], [5.75, 5.945, 10.352], [2.626, 1.694, 9.633], [7.184, 9.766, 6.073], [5.627, 4.313, 5.445], [6.888, 3.154, 7.33], [9.663, 3.442, 12.661], [9.786, 10.264, 5.971], [10.114, 6.482, 6.349], [3.222, 9.884, 6.291], [6.782, 3.162, 5.702], [9.565, 7.076, 12.671], [3.946, 3.921, 13.771], [4.653, 4.762, 6.711], [9.652, 3.538, 5.986], [5.589, 0.842, 11.548], [0.539, 7.42, 10.474], [3.261, 10.345, 7.843], [6.017, 2.444, 9.688], [5.924, 6.733, 11.757], [1.864, 7.898, 9.682], [1.658, 9.558, 9.693], [8.355, 6.658, 13.688], [9.175, 4.836, 8.608], [6.327, 1.685, 5.211], [5.993, 0.391, 6.139], [5.76, 8.331, 11.359], [4.24, 0.667, 12.448], [0.166, 2.249, 5.844], [3.303, 5.57, 6.286], [1.262, 2.669, 15.121], [5.41, 5.811, 7.677], [2.508, 6.942, 6.703], [2.861, 1.419, 12.08], [6.789, 1.264, 10.534], [7.687, 8.9, 9.313], [2.224, 7.022, 8.296], [3.272, 8.268, 6.211], [9.987, 6.098, 7.941], [8.67, 9.215, 6.502], [1.891, 0.118, 5.67], [8.466, 8.052, 10.45], [4.352, 3.371, 7.547], [3.799, 9.587, 12.551], [10.084, 5.055, 5.539], [0.534, 0.724, 6.373], [9.589, 4.14, 10.035], [1.067, 7.062, 5.992], [4.748, 1.224, 13.861], [8.221, 1.942, 11.006], [8.748, 9.251, 8.123], [8.274, 3.358, 5.13], [9.363, 3.619, 7.569], [5.638, 2.512, 8.136], [2.285, 3.916, 11.192], [4.167, 8.235, 11.78], [6.396, 3.084, 14.684], [9.56, 2.954, 11.156], [4.597, 10.316, 5.571], [0.81, 0.624, 8.003], [6.348, 6.304, 8.877], [2.054, 2.398, 11.025], [4.826, 2.736, 14.453], [2.168, 0.381, 8.893], [7.698, 5.417, 8.872], [4.428, 6.755, 12.524], [0.401, 1.945, 10.948], [2.529, 4.304, 15.32], [7.863, 5.793, 17.644], [7.514, 8.926, 19.263], [2.295, 0.945, 22.482], [2.116, 9.95, 18.604], [3.123, 6.234, 15.886], [4.044, 7.344, 22.914], [4.044, 10.151, 22.855], [7.543, 10.153, 22.862], [7.546, 2.094, 22.913], [4.044, 4.901, 22.86], [0.378, 0.432, 17.745], [0.786, 5.13, 14.856], [9.087, 8.472, 17.121], [9.284, 4.948, 20.906], [0.333, 5.902, 17.982], [9.293, 7.669, 21.099], [9.293, 0.947, 22.485], [5.793, 10.196, 20.901], [7.931, 0.572, 17.688], [8.6, 5.247, 14.492], [5.88, 9.97, 18.694], [4.131, 4.033, 19.269], [2.294, 6.196, 22.487], [5.672, 6.869, 18.16], [5.854, 3.86, 17.288], [9.283, 10.196, 20.901], [0.54, 8.878, 19.301], [7.542, 4.904, 22.868], [5.793, 4.948, 20.906], [5.795, 0.946, 22.486], [5.764, 9.006, 16.853], [5.992, 5.081, 18.854], [4.072, 9.18, 19.139], [4.044, 2.092, 22.912], [0.545, 3.532, 21.387], [10.03, 3.489, 14.644], [2.045, 5.121, 18.826], [2.292, 4.943, 20.904], [0.474, 3.613, 19.245], [4.046, 8.781, 21.384], [2.295, 2.417, 21.095], [5.794, 7.669, 21.101], [2.292, 10.192, 20.9], [3.986, 7.552, 17.109], [9.357, 4.568, 18.43], [0.542, 10.151, 22.852], [0.545, 7.344, 22.912], [5.527, 1.354, 18.368], [9.48, 1.401, 14.704], [0.545, 8.781, 21.383], [3.073, 6.703, 18.603], [7.544, 3.537, 21.39], [9.338, 9.824, 18.536], [7.546, 7.345, 22.915], [4.045, 3.532, 21.386], [8.084, 7.819, 14.773], [7.147, 4.579, 15.858], [0.546, 2.092, 22.912], [9.293, 6.198, 22.49], [5.797, 2.419, 21.101], [7.606, 3.775, 19.283], [7.264, 7.602, 16.738], [5.795, 6.197, 22.491], [9.294, 2.42, 21.099], [0.543, 4.902, 22.858], [2.51, 8.92, 16.928], [4.099, 2.585, 17.808], [6.199, 6.234, 15.629], [2.294, 7.666, 21.097], [2.427, 3.907, 17.314], [7.544, 8.786, 21.387], [0.499, 1.054, 15.881], [9.99, 0.466, 13.074], [10.09, 9.584, 11.835], [7.172, 2.219, 18.21], [7.61, 0.528, 15.43], [7.199, 10.367, 9.813], [0.643, 7.271, 16.087], [10.401, 0.117, 10.358], [9.021, 3.656, 16.61], [2.749, 1.322, 18.404], [1.096, 2.164, 18.164], [7.116, 6.286, 12.67], [3.431, 4.883, 12.19]]}, "run_times": ["melt and quench of 2 cells with the learned potential PET-MAD, 64 runs (157 atoms): 3,296 to 5,521 s each on 4 vCPUs (AMD EPYC, Intel Xeon).", "r²SCAN relaxation, 126 runs (157 atoms): 100 to 691 s each on 16 vCPUs (AMD EPYC, Intel Xeon).", "HSE06 single point, 4 runs (157 atoms): 333 to 671 s each on 16 vCPUs (AMD EPYC, Intel Xeon)."]}